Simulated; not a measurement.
{"conductor": "TiSi2 (C54)", "space_group": "Fddd", "boundary": "(131) twin boundary", "disorientation_deg": 67, "guest": "N as an interstitial", "series": ["The resistance that guests add to the (131) twin boundary of TiSi2 (C54)", "The resistance that N adds to conductors' grain boundaries"], "method": "Landauer transmission at zero bias between two semi-infinite perfect crystals, from plane-wave PAW DFT in our DFT code, in r²SCAN, PBEsol and LAK (the meta-GGA of Lebeda, Aschebrock and Kümmel), all on one structure. The junction's potential comes from a slab of 133 atoms, with about 15 Å or more of each crystal, k-points that span 38 Å or more, a Gaussian smearing of 0.1 eV and no search for lower electronic states. Each crystal's potential comes from a bulk run of its own. The plane waves fade out smoothly around 510 eV in r²SCAN, 480 eV in PBEsol and 570 eV in LAK. The conductance per area, G, is averaged over the electrons' energies at 300 K, with the atoms at rest, and is summed over 789 inequivalent k-points in r²SCAN, which the program refined. With G₁ and G₂ the perfect crystals' ballistic conductances, the specific resistance is 1/G − (1/G₁ + 1/G₂)/2, a formula that takes the arriving electrons' directions to be randomised. 1 fΩ m² is 10⁻¹⁵ Ω m². Those sizes and methods are of the cell with 2.74 guests per nm². The clean boundary has the same cutoffs, in its own repeat.", "structure_found_by": "The clean boundary is flat, ordered and at 0 K. 1,175 trials on interatomic potentials, ranked by the learned potential PET-MAD, proposed its forms, at the crystal's own composition. r²SCAN relaxed the best in a periodic bicrystal, whose boundaries are about 14 Å apart, and this is the lowest that ended soundly, or the simplest that ties with it. It was then set between two perfect crystals at r²SCAN's lattice, which were held at the offset of that bicrystal's grains, and r²SCAN relaxed the 21 Å between them again, in a slab with about 7 Å or more of each. At 1.37 guests per nm², a learned potential proposed the guest's sites, r²SCAN relaxed 6 of them, and the lowest sound one was taken. Each denser cell starts from that site in a smaller repeat, with no new search, so it needn't be the lowest form at its coverage, and whether it would form wasn't calculated. Every cell was relaxed as a bicrystal with guests at one of its two boundaries, whose grains could part and slide, and then between perfect crystals as the clean one was. The guests are an ordered array, and not a random one. The dilute guest had no moment over 0.1 μB, so no cell has spin.", "tests": "On 15 ordered grain boundaries in 11 conductors, 25 Å of each crystal in the slab changed the resistance by at most 0.5%. Relaxing a region about 10 Å thicker around each of those boundaries changed its resistance by at most 2%. As a second code, SIESTA with TBtrans repeated 200 of our smaller ordered boundaries in PBEsol, on the same structures and by the same formula. Of those, 95 had a guest, and 183 were drawn at random. It gave no result on 2 more. Our DFT code's whole resistance differed from SIESTA's by a median 1.3%, and by at most 20%. In seven null tests, in which the guest was the host's own atom in a shaken supercell, the resistance came within 1.5% of the clean boundary's, and our margin for a real change is twice that. Without the refined run, what the guests add in the main method moved by a median 0.2% of the clean boundary's resistance, and by at most 3%, in 51 cells of 19 cases. A null test at copper's coherent twin was then 3.6% off, so without that run the margin is 7% at a boundary that reflects under a tenth.", "lab_check": "We found no usable measurement of what a known amount of an impurity adds to a boundary's resistance. On elemental metals' clean boundaries this method missed its lab check, as in earlier studies, since real polycrystals resisted up to several times as much.", "the_dilute_site": {"about": "In r²SCAN, PBEsol and RPBE, on r²SCAN's structures, scaled to each method's lattice, at a fixed length and at 0 K. A negative energy favours the boundary over the guest's lowest such site in the bulk. In 20 tests, twice the area moved such an energy by about 0.04 eV on average (3 to 6% of the mean size), and by 0.2 eV at most. The lab check above isn't of these energies.", "sort": "an added atom", "distance_from_the_boundary's_plane_A": 0.28, "segregation_energy_eV": {"r²SCAN": -1.0, "PBEsol": -1.08, "RPBE": -0.96}}, "by_coverage": [{"guests_per_nm2": 1.37, "guests'_spacing_along_their_rows_and_between_those_A": [8.3, 8.8], "doubts": ["Some of these results are doubtful; see the notes after them."], "results": {"r²SCAN": {"specific_resistance_fOhm_m2": 1.84, "conductance_per_fOhm_m2": 0.29, "perfect_crystal's_ballistic_conductance_per_fOhm_m2": 0.623, "percent_of_channels_reflected": 53.5, "program's_estimate_of_the_k_sum's_error_in_the_conductance_percent": 0.7}, "PBEsol": {"specific_resistance_fOhm_m2": 1.84, "conductance_per_fOhm_m2": 0.29, "perfect_crystal's_ballistic_conductance_per_fOhm_m2": 0.623, "percent_of_channels_reflected": 53.4, "program's_estimate_of_the_k_sum's_error_in_the_conductance_percent": 0.7}, "LAK": {"specific_resistance_fOhm_m2": 1.81, "conductance_per_fOhm_m2": 0.2935, "perfect_crystal's_ballistic_conductance_per_fOhm_m2": 0.628, "percent_of_channels_reflected": 53.2, "program's_estimate_of_the_k_sum's_error_in_the_conductance_percent": 0.7}}, "clean_boundary's_specific_resistance_fOhm_m2": {"r²SCAN": 1.94, "PBEsol": 1.92, "LAK": 1.91}, "added_resistance_fOhm_m2": {"r²SCAN": -0.1, "PBEsol": -0.08, "LAK": -0.09}, "added_as_percent_of_the_clean": {"r²SCAN": -5, "PBEsol": -4, "LAK": -5}, "agreement": "All 3 methods with a value have it lower the resistance, by 4% to 5%.", "in_r²SCAN": {"guest's_neighbours_within_1.25_times_its_shortest_bonds_A": {"Si": [1.81, 1.84, 1.93], "Ti": [2.04, 2.08]}, "widening_over_the_clean_boundary_A": 0.07, "grains'_slide_from_the_start_A": 0.03, "largest_change_in_a_distance_under_3.5_A_from_the_start_A": 0.03, "guest's_Bader_charge_e": -2.32}, "notes_on_the_results": {"doubts": ["In r²SCAN and PBEsol and LAK this cell or the clean one lacks the second, refined self-consistent run, so their difference is less sure."]}}, {"guests_per_nm2": 2.74, "guests'_spacing_along_their_rows_and_between_those_A": [4.9, 7.5], "doubts": ["Some of these results are doubtful; see the notes after them."], "results": {"r²SCAN": {"specific_resistance_fOhm_m2": 2.07, "conductance_per_fOhm_m2": 0.2721, "perfect_crystal's_ballistic_conductance_per_fOhm_m2": 0.624, "percent_of_channels_reflected": 56.4, "program's_estimate_of_the_k_sum's_error_in_the_conductance_percent": 0.7}, "PBEsol": {"specific_resistance_fOhm_m2": 2.06, "conductance_per_fOhm_m2": 0.2726, "perfect_crystal's_ballistic_conductance_per_fOhm_m2": 0.623, "percent_of_channels_reflected": 56.2, "program's_estimate_of_the_k_sum's_error_in_the_conductance_percent": 0.7}, "LAK": {"specific_resistance_fOhm_m2": 2.03, "conductance_per_fOhm_m2": 0.276, "perfect_crystal's_ballistic_conductance_per_fOhm_m2": 0.628, "percent_of_channels_reflected": 56.1, "program's_estimate_of_the_k_sum's_error_in_the_conductance_percent": 0.7}}, "clean_boundary's_specific_resistance_fOhm_m2": {"r²SCAN": 1.94, "PBEsol": 1.92, "LAK": 1.91}, "added_resistance_fOhm_m2": {"r²SCAN": 0.13, "PBEsol": 0.14, "LAK": 0.12}, "added_as_percent_of_the_clean": {"r²SCAN": 7, "PBEsol": 7, "LAK": 6}, "agreement": "All 3 methods with a value have it raise the resistance, by 6% to 7%.", "in_r²SCAN": {"guest's_neighbours_within_1.25_times_its_shortest_bonds_A": {"Si": [1.82, 1.84, 1.95], "Ti": [2.04, 2.09]}, "widening_over_the_clean_boundary_A": 0.11, "grains'_slide_from_the_start_A": 0.1, "largest_change_in_a_distance_under_3.5_A_from_the_start_A": 0.12, "guest's_Bader_charge_e": -2.3}, "notes_on_the_results": {"doubts": ["In r²SCAN and PBEsol and LAK this cell or the clean one lacks the second, refined self-consistent run, so their difference is less sure."]}}], "the_boundary": {"about": "In r²SCAN, for the clean boundary in the periodic bicrystal. A bond joins unlike atoms within 3.47 Å. An atom is disturbed if its neighbours lie, as a root mean square, over a tenth of the shortest bond from their places in either grain.", "lattice_constants_A": [4.779, 8.228, 8.521], "energy_J_m2": 0.543, "excess_volume_A3_per_A2": -0.03, "repeat's_area_A2": 36.6, "the_boundary's_plane_is": "no mirror or glide plane", "disturbed_atoms_per_nm2": 32.8, "net_bonds_missing_per_nm2": 2.7, "shortest_distances_A": {"bicrystal": {"Si–Si": 2.42, "Si–Ti": 2.49, "Ti–Ti": 3.11}, "bulk": {"Si–Si": 2.52, "Si–Ti": 2.55, "Ti–Ti": 3.19}}}, "structure_at_2.74_guests_per_nm2": {"guest's_place_among_the_atoms_between_counted_from_0": 27, "repeat_in_the_plane_A": [[4.885, 0.0, 0.0], [1.3787, 7.4844, 0.0]], "lower_crystal": {"fills_the_heights_below_A": 2.97, "vectors_A": [[-4.885, 0.0, 0.0], [-1.3787, -7.4844, 0.0], [-2.5475, -3.482, 2.2912]], "atoms_A": [["Ti", 2.488, 3.416, 12.421], ["Ti", 3.762, 4.026, 9.557], ["Si", 5.036, 3.901, 5.576], ["Si", 5.036, 5.371, 7.81], ["Si", 3.762, 2.499, 7.237], ["Si", 3.762, 5.552, 11.877]]}, "atoms_between_A": [["Si", 3.867, 4.852, 3.234], ["Ti", 5.037, 2.378, 3.26], ["Si", 2.697, 7.383, 3.291], ["Si", 1.425, 5.989, 4.95], ["Ti", 2.594, 3.506, 4.98], ["Si", 3.763, 1.03, 5.008], ["Si", 1.32, 1.366, 5.515], ["Ti", 3.865, 6.377, 5.546], ["Si", 5.038, 3.901, 5.571], ["Si", 3.76, 2.499, 7.221], ["Ti", 0.055, 0.024, 7.276], ["Si", 2.59, 5.036, 7.301], ["Si", 5.034, 5.38, 7.806], ["Ti", 1.311, 2.894, 7.841], ["Si", 2.498, 0.412, 7.867], ["Si", 2.619, 6.505, 9.519], ["Ti", 3.769, 4.027, 9.543], ["Si", 4.904, 1.542, 9.576], ["Si", 2.44, 1.911, 10.037], ["Si", 1.333, 4.42, 10.111], ["Ti", 5.054, 6.883, 10.207], ["Si", 4.948, 3.169, 11.81], ["Ti", 1.289, 0.55, 11.904], ["Si", 3.766, 5.609, 12.079], ["Si", 3.726, 1.138, 12.17], ["Si", 1.351, 5.689, 12.269], ["Ti", 2.499, 3.388, 12.442], ["N", 4.883, 0.794, 13.525], ["Ti", 4.945, 4.515, 14.202], ["Si", 1.099, 2.081, 14.242], ["Si", 3.713, 6.817, 14.351], ["Si", 1.3, 6.707, 14.672], ["Ti", 3.521, 1.557, 14.836], ["Si", 2.523, 4.091, 14.956], ["Ti", 1.218, 0.435, 16.538], ["Si", 3.773, 5.456, 16.537], ["Si", 4.893, 2.905, 16.56], ["Si", 2.465, 2.605, 17.075], ["Ti", 1.323, 5.029, 17.101], ["Si", 3.675, 0.028, 17.12], ["Si", 4.918, 1.431, 18.802], ["Ti", 3.749, 3.906, 18.839], ["Si", 2.576, 6.378, 18.865], ["Si", 5.02, 6.037, 19.378], ["Ti", 2.475, 1.031, 19.383], ["Si", 1.307, 3.507, 19.432], ["Si", 2.579, 4.909, 21.087], ["Ti", 1.409, 7.386, 21.118], ["Si", 3.745, 2.374, 21.148], ["Si", 1.302, 2.037, 21.66], ["Ti", 5.019, 4.514, 21.682], ["Si", 3.851, 6.99, 21.718], ["Si", 3.746, 0.906, 23.375], ["Ti", 2.579, 3.383, 23.408], ["Si", 1.408, 5.858, 23.431]], "upper_crystal": {"fills_the_heights_above_A": 23.695, "vectors_A": [[4.885, 0.0, 0.0], [1.3787, 7.4844, 0.0], [2.5475, 3.482, 2.2912]], "atoms_A": [["Ti", 3.852, 3.992, 26.272], ["Ti", 2.578, 3.382, 23.408], ["Si", 1.304, 3.506, 19.427], ["Si", 1.304, 2.036, 21.661], ["Si", 2.578, 4.908, 21.088], ["Si", 2.578, 1.855, 25.728]]}}, "run_times": ["r²SCAN relaxation between two leads, in our DFT code (90 atoms): 16 s on one H200.", "r²SCAN relaxation of a bicrystal and its third vector, in our DFT code, 2 runs (144 to 145 atoms): 224 to 230 s each on 32 vCPUs (AMD EPYC, AMD EPYC 9755).", "r²SCAN relaxation between two leads, in our DFT code (181 atoms): 197 s on 32 vCPUs (AMD EPYC).", "r²SCAN transmission in our DFT code, 3 runs (132 to 265 atoms): 107 to 308 s each on one H100.", "PBEsol transmission in our DFT code, 3 runs (132 to 265 atoms): 101 to 249 s each on one H100.", "LAK transmission in our DFT code, 2 runs (133 to 265 atoms): 120 to 336 s each on one H100.", "LAK transmission in our DFT code (132 atoms): 2,499 s on 32 vCPUs (Intel Xeon).", "r²SCAN relaxation of a bicrystal and its third vector, in our DFT code, 2 runs (72 to 73 atoms): 135 to 145 s each on 16 vCPUs (Intel Xeon).", "r²SCAN relaxation between two leads, in our DFT code (91 atoms): 12 s on one H100."]}